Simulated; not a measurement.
{"formula": "ZnMn5S8", "space_group": "F-43m", "property": "magnetic ground state among collinear orders", "method": {"name": "r²SCAN", "program": "dft", "known_error": "On metals of V to Ni other than oxides and halides in our tests, it told rightly whether a magnet has a net moment or is an antiferromagnet in 82 of 96, made strong magnets' net moments 14% too large on average, and gave moments to 13 of 22 that have no magnetic order. Its competing phases and elements may have used any of our builds. Put on one zero, their energies agreed within 0.13 meV per atom in nine of ten, but about one magnetic run in fifty ended in another state."}, "notes": ["The moments are spins alone, and a site's is that within a sphere whose radius is about 0.4 of its atom's shortest bond.", "A label such as Mn1 counts that element's sites, in the structure's order.", "The polarisation is averaged over about 0.1 eV.", "Without a U, r²SCAN can turn an insulating sulfide or selenide with moments into a metal, as r²SCAN did GaV₄S₈ in our tests, though most such metals had no gap in HSE06 either.", "r²SCAN can give a metal moments that are too large, or that the real one lacks, and can choose the wrong order.", "r²SCAN's large moments on Mn made several metals' volumes over 5% too large in our tests."], "caution": "Some of these results are doubtful; see the notes after them.", "values": {"magnetic_order": "ferrimagnetic", "kind_of_order_is_decided_in_this_method": true, "net_moment_μB_per_formula_unit": 11.0, "magnetisation_T": 0.49, "site_moments_μB": {"Mn1": -3.97, "Mn2": 3.75, "S1": -0.06, "S2": -0.09}, "spin_polarisation_at_fermi_level_percent": 100, "whole_band_gap_of_the_insulating_spin_eV": 0.84, "list_of_orders": [{"order": "the ground state's order (spins opposed in none of the Mn2–Mn2 pairs at 3.57 Å, none at 3.63 Å and all of the Mn1–Mn2 pairs at 4.22 Å)", "energy_meV_per_magnetic_atom": -2.3}, {"order": "parallel spins", "energy_meV_per_magnetic_atom": 0}, {"order": "spins opposed in half of the Mn2–Mn2 pairs at 3.57 Å, half at 3.63 Å and 3/4 of the Mn1–Mn2 pairs at 4.22 Å", "energy_meV_per_magnetic_atom": 19.7}]}, "structure": {"cell": {"a": 10.131}, "sites": [["Zn", "4a", 0, 0, 0], ["Mn", "4c", 0.25, 0.25, 0.25], ["Mn", "16e", 0.6238, 0.6238, 0.6238], ["S", "16e", 0.3842, 0.3842, 0.3842], ["S", "16e", 0.8665, 0.8665, 0.8665]], "relaxed_in": "r²SCAN", "starting_structure": "a calculated one from the Alexandria database"}, "ground_state": {"method": "r²SCAN", "program": "dft", "energy_above_hull_meV_per_atom": 34}, "notes_on_the_results": {"notes": ["By their coarse meshes of k-points, the list's energies can be several meV off.", "In a separate calculation of its elastic constants at 0 K, a strain lowered the structure's energy, so it came out mechanically unstable. These values are for it undistorted.", "Spins are parallel out to 3.61 Å, and opposed in all of the Mn1–Mn2 pairs at 4.20 Å.", "This is the lowest state found from 12 collinear starts. The list's distances and energies, per Mn, are from rougher runs with fewer k-points, on the structure relaxed from parallel spins. With the two compared states relaxed and with the full k-points, this state lies 14.1 meV per Mn below parallel spins. The list leaves out further states, from +19.8 up.", "The Mn ions lie on a symmetry axis and, by a rough count from the net moment, may have their d level partly filled, and no run started from a Jahn–Teller distortion that alternates from ion to ion. So r²SCAN could have missed a gap that needs such a distortion, or an order of the orbitals or charges.", "It is a half-metal, with its gap in the minority spin."]}}